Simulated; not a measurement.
{"formula": "Mg2ZnP2", "space_group": "P3m1", "property": "point defect", "of": {"defect": "interstitial H"}, "method": {"name": "HSE06 supercell at one k-point, with the atoms held where r²SCAN left them after a search in PBEsol, and corrected for its size", "program": "VASP 6.6.1, with our DFT code for the band gap and the permittivities, and pydefect 0.10.1 for the correction", "known_error": "Hydrogen's levels were 0.09 eV from measured ones on average in eight semiconductors."}, "notes": ["Charges from +1 to −1 were calculated, in a supercell of 50 atoms whose images lie 9.6 Å apart. There, at one mean-value k-point, away from Γ, VASP relaxed twelve defect structures with PBEsol, and then, with r²SCAN, the best at each charge that the defect held. A relaxation stops, often at its first step in the second functional, once it is predicted to gain under 4 meV more in the first or 8 meV in the second, and that gain is counted. One that runs out of steps may have up to 50 meV left. The size correction (after Kumagai and Oba) uses a static permittivity of 22 to 26 by axis.", "Only its likeliest places were calculated, so a lower one may have been missed. Only the nearest neighbours are listed, so longer bonds may be left out.", "The remaining notes are on the crystal's structure and ground state.", "The gap in r²SCAN is typically 20 to 30% too narrow, by our tests."], "values": {"host_band_gap_eV": 1.65, "stable_charges": [1, -1], "transition_levels": [{"charges": "+1/-1", "above_valence_band_eV": 1.09, "below_conduction_band_eV": 0.56}]}, "structure": {"cell": {"a": 4.015, "c": 6.551}, "sites": [["Mg", "1a", 0, 0, 0], ["Mg", "1b", "1/3", "2/3", 0.3596], ["Zn", "1c", "2/3", "1/3", 0.7272], ["P", "1a", 0, 0, 0.6099], ["P", "1c", "2/3", "1/3", 0.1335]], "relaxed_in": "r²SCAN", "starting_structure": "a calculated one from the Materials Project"}, "ground_state": {"method": "r²SCAN", "program": "our DFT code", "energy_above_hull_meV_per_atom": 15, "magnetic_order": "none"}, "notes_on_the_results": {"notes": ["VASP then ran HSE06 on two of the defect's structures and on the perfect cell, with the atoms held. Those are the states that were stable in r²SCAN or might become so, and the hybrid hasn't tested any other charge. The valence-band top is the perfect cell's highest level, moved by r²SCAN's step from its k-point to the true top, and the gap of 1.7 eV is HSE06's by our DFT code.", "As the Fermi level rises through the gap, the defect's charge goes from +1 to −1. (+1/−1) lies 1.09 eV above the valence-band top and 0.56 eV below the conduction-band bottom. It takes more than one electron at once (negative U), and there the charge 0 lies 0.56 eV higher by a hydrogen-like estimate.", "Counting from the valence-band top, the study from r²SCAN's energies, in the same gap, has (+1/−1) at 1.10 eV.", "At a charge of +1, it has 1 P at 1.47 Å, and one Zn atom has moved 1.0 Å away from it. At a charge of −1, it has 1 Zn at 1.74 Å and 2 Mg at 1.92 to 1.94 Å."]}, "run_times": {"this_property": ["Our DFT code, r²SCAN single point (5 atoms, 144 k-points): 5 s on 4 vCPUs (AMD EPYC).", "Our DFT code, HSE06 single point with band energies (5 atoms, 196 k-points, bands at 3 k-points): 33 s on 16 vCPUs (AMD EPYC).", "Our DFT code, r²SCAN single point with band energies (5 atoms, 243 k-points, bands at 4 k-points): 6 s on 4 vCPUs (AMD EPYC).", "Our DFT code, r²SCAN DFPT Γ-point phonons, permittivity and Born charges with their ground state (5 atoms, 196 k-points, 600-point k-mesh for the density and further k-points of its own for the field's response): 52 s on 4 vCPUs (AMD EPYC 9R45).", "pydefect, finite-size charge corrections, 14 runs: 2 to 3 s each on 4 vCPUs (AMD EPYC), summing to 38 s.", "Its runs, timed or not, include those on the perfect crystal, and the semilocal search for the defect's structures."]}}